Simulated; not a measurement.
{"formula": "Na2H2P2O7·6H2O", "space_group": "C2/c", "property": "spin–orbit splittings at the band edges", "method": {"name": "r²SCAN with spin–orbit coupling", "program": "dft", "known_error": "In our tests on 11 semiconductors with no atom heavier than tellurium, r²SCAN's split-off energies were typically 5% under the measured ones (in Carrier and Wei, arXiv:cond-mat/0403409), while its gaps are usually too narrow, and its spin splittings have had only one test against measurement (Sakano et al., arXiv:1205.3005)."}, "notes": ["The bands, and so the gap, were made self-consistent with spin–orbit coupling, with no atom moved.", "The crystal has an inversion, which with time reversal keeps every level twofold, so no band's spins are split.", "The remaining notes are on the crystal's structure and ground state.", "The gap in r²SCAN+rVV10 is typically 20 to 30% too narrow, by our tests."], "values": {"r²SCAN_gap_without_the_coupling_eV": 6.11, "r²SCAN_gap_with_the_coupling_eV": 6.11, "valence_top_at": "Γ", "conduction_bottom_at": "Γ", "valence_spin_splitting_meV": 0, "valence_spin_splitting_coefficient_α_eV_Å": 0, "conduction_spin_splitting_meV": 0, "conduction_spin_splitting_coefficient_α_eV_Å": 0}, "structure": {"cell": {"a": 13.878, "b": 6.814, "c": 13.16, "beta": 117.34}, "sites": [["Na", "8f", 0.2369, 0.3805, 0.2306], ["H", "8f", -0.0029, 0.4873, 0.8861], ["H", "8f", 0.0304, 0.1866, 0.6564], ["H", "8f", 0.0564, 0.3312, 0.98], ["H", "8f", 0.1599, 0.3804, 0.8776], ["H", "8f", 0.1782, 0.2684, 0.5554], ["H", "8f", 0.2126, 0.123, 0.4024], ["H", "8f", 0.217, 0.0718, 0.0674], ["P", "8f", 0.003, 0.1314, 0.1394], ["O", "4e", 0, 0.2258, 0.25], ["O", "8f", 0.0379, 0.3638, 0.8997], ["O", "8f", 0.0622, 0.285, 0.1077], ["O", "8f", 0.074, 0.0586, 0.6848], ["O", "8f", 0.1107, 0.0826, 0.4477], ["O", "8f", 0.2223, 0.3834, 0.862], ["O", "8f", 0.2291, 0.3506, 0.618]], "relaxed_in": "r²SCAN+rVV10", "starting_structure": "a measured one from the Crystallography Open Database"}, "ground_state": {"method": "r²SCAN+rVV10", "program": "dft", "energy_above_hull_meV_per_atom": 3, "magnetic_order": "none"}, "notes_on_the_results": {"notes": ["Without the coupling, neither edge is a threefold level that lies clear of the other bands, so no split-off energy is given."]}, "run_times": {"this_property": ["r²SCAN single point, 2 runs (62 atoms): 8 s (25 k-points) and 14 s (81 k-points) on 16 vCPUs (AMD EPYC).", "r²SCAN single point with band energies, 2 runs (62 atoms, 25 k-points): 12 s (bands at 5 k-points) and 31 s (bands at 54 k-points) on 16 vCPUs (AMD EPYC).", "r²SCAN+SOC single point with band energies (62 atoms, 25 k-points, with a search for the band edges over many further k-points): 38 s on 16 vCPUs (AMD EPYC).", "Together these used 27 vCPU-minutes."]}}